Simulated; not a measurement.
{"formula": "Sr2Zn2As3", "space_group": "C2/m", "property": "vacancy", "of": {"defect": "As vacancy", "site": ["As", "4i", 0.4252, 0, 0.3751], "charge": 0}, "method": {"name": "r²SCAN supercell, relaxed in a fixed cell", "program": "dft", "known_error": "In 25 pure metals the vacancy's energy was 0.3 eV from the measured one on average and up to 1.1 eV off, and five vacancies other than O's in compounds with a gap were 0.2 to 1.1 eV too low; no alloy or metallic compound was checked, and of magnetic compounds only two oxides, whose O vacancies were 0.3 and 0.9 eV too high."}, "notes": ["It is in a supercell of 70 atoms that repeats every 12.0 Å.", "In the compound the chemical potential of As is at most its element's, and wherever it is lower, the vacancy costs less by as much.", "Only the neutral defect was calculated, though in a crystal with a gap a charged one may cost less.", "An element's sites are numbered in the order in which the structure lists them."], "caution": "The crystal's structure or ground state is in some doubt; see the notes after the results.", "values": {"formation_energy_with_its_atom_put_in_its_element_eV": 1.76, "the_same_with_no_atom_moved_eV": 2.02, "element_as": "black As (space group Cmce, not its usual form)", "change_of_net_moment_muB": 1.0}, "structure": {"cell": {"a": 16.28, "b": 4.28, "c": 11.967, "beta": 126.31}, "sites": [["Sr", "4i", 0.1069, 0, 0.4505], ["Sr", "4i", 0.2337, 0, 0.8369], ["Zn", "4i", 0.0879, 0, 0.1493], ["Zn", "4i", 0.4618, 0, 0.187], ["As", "4i", 0.109, 0, 0.9563], ["As", "4i", 0.3498, 0, 0.7059], ["As", "4i", 0.4252, 0, 0.3751]], "relaxed_in": "r²SCAN", "starting_structure": "a measured one from the Crystallography Open Database"}, "ground_state": {"method": "r²SCAN", "program": "dft", "energy_above_hull_meV_per_atom": 0, "magnetic_order": "none"}, "notes_on_the_results": {"notes": ["Of the sites that DFT relaxed, the cheapest is As3.", "Relaxing moves the nearest atoms: 1 As by 0.13 Å inwards; 1 Zn by 0.06 Å outwards.", "The crystal's gap in r²SCAN is 0.34 eV, and the vacancy leaves no level deep in it, and no free electrons or holes.", "A learned potential (PET-OMat) gave DFT its first guesses, and found no other low minimum by pushing the atoms around this vacancy. DFT also started from the undistorted crystal, and that gave the form that counts. Also relaxed: As3 from its first guess, 0.03 eV higher (its largest move is Zn's 0.62 Å and its highest filled level lies about 0.5 eV above the valence band); As2, 1.12 eV higher (its largest move is Zn's 0.80 Å, its shortest new contact is Zn–Zn at 2.75 Å and its highest filled level lies about 0.4 eV above the valence band). A further site was relaxed only with that potential, which puts As1 higher, though it can misrank them.", "The remaining notes are on the crystal's structure and ground state.", "In r²SCAN, a gap as narrow as this crystal's is often half the real one, or less."]}, "run_times": {"this_property": ["The learned potential PET-OMat, relaxations of a supercell with a vacancy (69 atoms, 3 defect positions): 32 s on 16 vCPUs (AMD EPYC).", "r²SCAN relaxation in a fixed cell, 6 runs (8 k-points): from 45 s (69 atoms, 6 steps) to 1.7 min (69 atoms, spin-polarised, 4 steps) on 16 vCPUs (Intel Xeon), summing to 6.5 min.", "r²SCAN single point, 13 runs (69 atoms): from 24 s (8 k-points) to 5.4 min (32 k-points, spin-polarised) on 16 vCPUs, summing to 19 min.", "r²SCAN single point, 2 runs (14 atoms): 8 s (40 k-points) and 89 s (160 k-points) on 4 vCPUs (Intel Xeon).", "Together these used 7.0 vCPU-hours.", "Its runs, timed or not, include those on the perfect crystal, but not any shared ones behind its element's energy."]}}